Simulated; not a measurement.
{"formula": "La3RuGa3Ge2", "space_group": "P-62m", "property": "Mössbauer parameters", "of": {"nucleus": "99Ru"}, "method": {"name": "r²SCAN", "program": "dft", "known_error": "In our tests its isomer shifts missed 11 measured ones by 0.06 mm/s on average, of a range of 1.9."}, "notes": ["The parameters are for atoms at rest. Velocities are for the γ ray of 89.4 keV. The coupling is eQVzz, for the excited level's tabulated quadrupole moment Q of +231 mb (Stone, IAEA, INDC(NDS)-0833, 2021).", "The isomer shift is against Ru metal, from the density at the nucleus by a straight line that is fitted to the measured shifts of 11 sites. Four of those are complex ions, which we calculated in salts of our own choice. We haven't compared this nucleus's calculated couplings with measured ones."], "structure": {"cell": {"a": 7.274, "c": 4.409}, "sites": [["La", "3f", 0.4019, 0, 0], ["Ru", "1a", 0, 0, 0], ["Ga", "3g", 0.7815, 0, 0.5], ["Ge", "2d", "1/3", "2/3", 0.5]], "relaxed_in": "r²SCAN", "starting_structure": "a calculated one from the Alexandria database"}, "values": {"sites": {"Ru": {"isomer_shift_mm_per_s": -0.31, "quadrupole_coupling_mm_per_s": -0.23, "Vzz_1e21_V_per_m2": -2.93, "asymmetry": 0, "Vzz_axis": "along c"}}}, "ground_state": {"method": "r²SCAN", "program": "dft", "energy_above_hull_meV_per_atom": 73, "magnetic_order": "none"}, "notes_on_the_results": {"notes": ["By Löwdin's projections, Ru's d orbitals hold 7.40 electrons, and dxy + dx²−y² − (dxz + dyz)/2 − dz² is +0.17, with z along the axis of Vzz. These counts move charge from anions to cations, so they compare only between sites with like neighbours, and to about 0.03 electron. A positive imbalance makes Vzz more positive, but uneven p orbitals, which aren't counted, often outweigh it."]}, "run_times": {"this_property": ["r²SCAN single point with electric field gradients (9 atoms, 2,299 k-points): 22 s on 16 vCPUs (AMD EPYC).", "r²SCAN single point with electric field gradients (9 atoms, 1,215 k-points): 51 s on 4 vCPUs (AMD EPYC).", "r²SCAN single point (9 atoms, 539 k-points): 35 s on 4 vCPUs (AMD EPYC).", "Together these used 12 vCPU-minutes."]}}